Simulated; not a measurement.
{"formula": "CaAu2S2", "space_group": "I4_1/amd", "property": "Mössbauer parameters", "of": {"nucleus": "197Au"}, "method": {"name": "r²SCAN", "program": "dft", "known_error": "Those of linear gold(I) were 11 to 38% too small, and those of square-planar gold(III) up to 1.9 mm/s off, most of all where the measured one is near zero."}, "notes": ["Spin–orbit coupling is left out, which can move the gradients at and beside Au. In our tests it moved some heavy elements' by next to nothing, and Bi's in Bi₂Se₃ by over half.", "The remaining notes are on the crystal's structure and ground state.", "The gap in r²SCAN is typically 20 to 30% too narrow, by our tests.", "With spin–orbit coupling a gap in r²SCAN is usually too narrow, so it needn't be nearer the real one than the gap without."], "structure": {"origin_choice": 2, "cell": {"a": 6.012, "c": 12.358}, "sites": [["Ca", "4a", 0, 0.75, 0.125], ["Au", "8d", 0, 0, 0.5], ["S", "8e", 0, 0.25, 0.1069]], "relaxed_in": "r²SCAN", "starting_structure": "a guess, made by putting other elements into another crystal's structure, and relaxing or resizing it with learned potentials"}, "values": {"sites": {"Au": {"isomer_shift_mm_per_s": null, "quadrupole_splitting_mm_per_s": -5.0, "Vzz_1e21_V_per_m2": -46.1, "asymmetry": 0.36, "Vzz_axis": "towards a neighbouring S"}}}, "ground_state": {"method": "r²SCAN", "program": "dft", "energy_above_hull_meV_per_atom": 82, "magnetic_order": "none"}, "notes_on_the_results": {"notes": ["The parameters are for atoms at rest. Velocities are for the γ ray of 77.3 keV. The splitting has the sign of eQVzz, for the ground level's tabulated quadrupole moment Q of +547 mb (Stone, IAEA, INDC(NDS)-0833, 2021).", "At Au the isomer shift comes out as +1.72 mm/s.", "By Löwdin's projections in the DFT code, Au's d orbitals hold 9.69 electrons, and dxy + dx²−y² − (dxz + dyz)/2 − dz² is +0.22, with z along the axis of Vzz. These counts move charge from anions to cations, so they compare only between sites with like neighbours, and to about 0.03 electron. A positive imbalance makes Vzz more positive, but uneven p orbitals, which aren't counted, often outweigh it.", "The isomer shift is against a source in Pt, from the density at the nucleus by a straight line that is fitted to the measured shifts of 12 sites. It misses those by nearly a fifth of their range, so the shift isn't given as a value."]}, "run_times": {"this_property": ["r²SCAN single point with electric field gradients (10 atoms, 200 k-points): 29 s on 4 vCPUs (Intel Xeon).", "r²SCAN single point (10 atoms, 200 k-points): 12 s on 4 vCPUs (AMD EPYC).", "Together these used 2.7 vCPU-minutes."]}}